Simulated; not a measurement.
{"formula": "Mg1.476Mn0.524Si", "space_group": "Fm-3m", "property": "random alloy", "of": {"alloy": "(Mg1-xMnx)2Si", "x": 0.262}, "method": {"name": "r²SCAN on a special quasirandom cell of 63 atoms, at 0 K and without the entropy of mixing; the gap is HSE06's without spin–orbit coupling, from that cell's highest filled level to its lowest empty one", "program": "The DFT code, and icet 4.0 for the arrangement", "known_error": "We have no test on such magnets, and in our tests on 44 magnetic insulators of 3d metals HSE06 missed the measured gap by 0.7 eV on average."}, "notes": ["The gap is that of one small arrangement, whose outermost levels may lie on a few atoms, so it can differ in a larger cell.", "HSE06 can hold up the moments of an open d shell, and open a false gap in a compound that is really a metal, or make a real gap far too wide.", "r²SCAN can choose the wrong magnetic order for an end member, or give one to a crystal that really has none.", "The distances are means over each shared site's 4 nearest atoms.", "The formation energy is relative to antiferromagnetic δ-Mn (lower in r²SCAN than its usual form), hcp Mg and diamond Si."], "values": {"band_gap_eV": 0.32, "mixing_energy_meV_per_atom": 41.8, "interaction_parameter_eV_per_shared_site": 0.324, "formation_energy_eV_per_atom": -0.143, "net_spin_moment_μB_per_atom": null, "mean_sizes_of_spin_moments_in_atomic_spheres_μB": {"Mn": 4.06}, "density_g_per_cm3": 2.55, "volume_Å3_per_atom": 20.11, "volume_above_vegards_law_percent": 1.1, "mean_nearest_neighbour_distances_Å": {"Mg–Si": 2.71, "Mn–Si": 2.65}}, "structure": {"cell": {"a": 6.226}, "sites": [[{"Mg": 0.738, "Mn": 0.262}, "8c", 0.25, 0.25, 0.25], ["Si", "4a", 0, 0, 0]], "relaxed_in": "r²SCAN", "starting_structure": "one between the relaxed Mg2Si and Mn2Si, both begun in the structure of Mg2Si, which is a measured one from the Crystallography Open Database"}, "ground_state": {"method": "r²SCAN", "program": "dft", "energy_above_hull_meV_per_atom": 102}, "notes_on_the_results": {"notes": ["Among measured and predicted phases the hull is of Mg2Si (Fm-3m), Mn5Si3 (P6_3/mcm) and Mg, and lies 60 meV per atom below the end members in this structure, from which the mixing energy is taken.", "The cell's spins were started in the antiferromagnetic order that was found for Mn2Si. No other start was tried, so a lower state may exist, and a real alloy's spins may be disordered. The mixing energy is taken from each end member's own lowest state, which for Mg2Si has no moments.", "The cell's net moment of 0.24 μB per atom doesn't count as a value, since it depends on how this one arrangement shares the atoms between the two directions of spin.", "The structure is the supercell's average, in Mg2Si's symmetry, and the atoms lie up to 0.14 Å from its sites. A learned potential took the relaxation's first steps, and DFT finished it."]}, "run_times": {"this_property": ["r²SCAN single point, 2 runs (3 atoms): 4 s (5×5×5 k-mesh, spin-polarised) and 4 s (9×9×9 k-mesh) on 4 vCPUs (Intel Xeon).", "r²SCAN relaxation (3 atoms, 7×7×7 k-mesh, 4 steps): 5 s on 4 vCPUs (Intel Xeon).", "r²SCAN single point with band energies, 4 runs (3 atoms, 7×7×7 k-mesh): from 2 s (bands at 8 k-points) to 6 s (bands at 17 k-points) on 4 vCPUs (Intel Xeon), summing to 16 s.", "The learned potential PET-OMat, first guess at the structure, which DFT may not use (3 atoms): 11 s on 4 vCPUs (AMD EPYC).", "r²SCAN single point, 24 runs: from 3 s (3 atoms, 9×9×9 k-mesh, light settings) to 11 s (12 atoms, 256 k-points, spin-polarised, light settings) on 4 vCPUs (Intel Xeon), summing to 2.2 min.", "r²SCAN single point (63 atoms, 80 k-points, spin-polarised): 4.3 min on 16 vCPUs (Intel Xeon).", "r²SCAN relaxation, 6 runs (spin-polarised): from 5 s (3 atoms, 7×7×7 k-mesh, 4 steps) to 11 s (3 atoms, 1,024 k-points, 6 steps) on 4 vCPUs (Intel Xeon), summing to 44 s.", "r²SCAN relaxation, 5 runs (spin-polarised): from 5 s (3 atoms, 17×17×17 k-mesh, 5 steps) to 3.9 min (63 atoms, 36 k-points, 4 steps) on 16 vCPUs, summing to 4.3 min.", "r²SCAN single point with band energies, 3 runs (3 atoms, 16×16×16 k-mesh, spin-polarised): from 11 s (bands at 25 k-points) to 14 s (bands at 145 k-points) on 4 vCPUs (Intel Xeon), summing to 38 s.", "r²SCAN single point with band energies, 3 runs (63 atoms, 80 k-points, spin-polarised): from 8.1 min (bands at 30 k-points) to 15 min (bands at 81 k-points) on 16 vCPUs (Intel Xeon), summing to 34 min.", "The learned potential PET-OMat, relaxations of the shaken end members, with the choice of their supercell (63 atoms): 28 s on 4 vCPUs (Intel Xeon).", "icet and the learned potential PET-OMat, search for a special quasirandom structure, and its relaxation to start DFT from (63 atoms): 18 s on 4 vCPUs (Intel Xeon).", "HSE06 single point with band energies (63 atoms, 8 k-points, bands at 3 k-points, spin-polarised): 5.5 min on 32 vCPUs (Intel Xeon).", "HSE06 single point (63 atoms, 8 k-points, spin-polarised): 2.8 min on 32 vCPUs (Intel Xeon).", "Together these used 16 vCPU-hours.", "Its runs, timed or not, include those on its pure end members."]}}